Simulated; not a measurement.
{"formula": "Fe2AlO2(BO3)", "space_group": "Pbam", "property": "effective masses", "method": {"name": "r²SCAN+U without spin–orbit coupling or phonons, as the bare bands' conductivity masses, averaged over each edge's carriers at 300 K", "program": "The DFT code and BoltzTraP2 26.3.1"}, "notes": ["A carrier's mass is the harmonic mean over directions.", "The distance to the next band is the least at one k-point, among the states within 0.1 eV of the edge.", "A density-of-states mass is that of one band with both spins which would hold as many carriers.", "The moments are held in their order, which a real crystal may have lost at 300 K. Another order, even of nearly the same energy, can halve or double a heavy mass.", "Values are capped at 50 mₑ. A heavier mass is only rough, and the interpolation's noise can make it far too light.", "These masses can depend strongly on the U, and with the same U two codes differed by a quarter in one of our tests. Real carriers in such a crystal may hop as small polarons, which are left out.", "Coordinates of k are in the reciprocal axes of the conventional cell.", "The remaining notes are on the crystal's structure and ground state.", "In our tests on oxides, the gap in r²SCAN with a U missed measured ones by 0.5 eV on average, and was about as often too wide as too narrow.", "r²SCAN+U can choose the wrong magnetic order, or give one to a crystal that really has none."], "caution": "Some of these results are doubtful; see the notes after them.", "values": {"electron_mass_mₑ": 1.6, "electron_masses_by_direction_mₑ": {"along c": 1.2, "along a": 1.3, "along b": 3.2}, "electron_density_of_states_mass_mₑ": 0.83, "effective_density_of_conduction_states_at_300_K_per_cm3": 1.9e+19, "conduction_bottom_at": "Γ", "distance_to_the_next_conduction_band_of_its_spin_eV": 0.0, "distance_to_the_conduction_bottom_of_the_other_spin_eV": 0.21, "hole_mass_mₑ": 4.7, "hole_masses_by_direction_mₑ": {"along c": 1.6, "along a": "over 50", "along b": "over 50"}, "hole_density_of_states_mass_mₑ": 6.7, "effective_density_of_valence_states_at_300_K_per_cm3": 4.3e+20, "valence_top_at": "zone-boundary point k = (0, 0, 0.5)", "distance_to_the_next_valence_band_of_its_spin_eV": 0.0, "distance_to_the_valence_top_of_the_other_spin_eV": 0.44}, "structure": {"cell": {"a": 9.604, "b": 12.112, "c": 2.927}, "sites": [["Fe", "2a", 0, 0, 0], ["Fe", "2d", 0, 0.5, 0.5], ["Fe", "4g", 0.0094, 0.2714, 0], ["Al", "4h", 0.2411, 0.8851, 0.5], ["B", "4h", 0.2427, 0.1362, 0.5], ["O", "4g", 0.1146, 0.8591, 0], ["O", "4g", 0.1332, 0.4138, 0], ["O", "4h", 0.115, 0.6376, 0.5], ["O", "4h", 0.1684, 0.0383, 0.5], ["O", "4h", 0.1748, 0.2364, 0.5]], "relaxed_in": "r²SCAN+U (U = 2.5 eV on Fe)", "starting_structure": "a calculated one from the Materials Project"}, "ground_state": {"method": "r²SCAN+U", "program": "dft", "energy_above_hull_meV_per_atom": 1, "magnetic_order": "ferrimagnetic", "kind_of_order_is_decided_in_this_method": false}, "notes_on_the_results": {"notes": ["Holes, whose edge lies at the zone-boundary point k = (0, 0, 0.5): 1.58 mₑ along c, 290 along a and 620 along b, with a harmonic mean of 4.69. Their density-of-states mass, that of one band with both spins which would hold as many carriers as all their valleys do, is 6.65 mₑ. At the edge's own wavevector, the next band of its spin lies 0.01 eV lower. Among the states within 0.1 eV of the edge, that vertical distance falls to zero. The other spin's edge lies about 0.44 eV lower.", "The remaining notes are on the crystal's structure and ground state.", "The lowest calculated mixture of competing phases rests on the fitted energy of Fe, with which that metal's compounds are usually off by 0.1 eV for each of its atoms, and seldom by over 0.3. Alloys and other metal-rich compounds of Fe are left out in r²SCAN+U, and one of them might lower the mixture.", "The magnetic order is undecided, since the lowest states are too close to rank with confidence.", "In rougher runs, whose k-points may differ, another magnetic order lies only 2.2 meV per Fe above the one that is given, and has a gap in r²SCAN+U that is about 0.6 eV wider."], "on_the_method": {"known_error": "We have no test on magnets or on bands as narrow as its holes', whose masses depend strongly on the functional and the U, and whose real carriers often hop as small polarons."}}, "run_times": {"this_property": ["r²SCAN+U single point with band energies, 7 runs (36 atoms, 120 k-points, spin-polarised): from 42 s (bands at 40 k-points) to 1.8 min (bands at 160 k-points) on 16 vCPUs (AMD EPYC), summing to 9.0 min.", "BoltzTraP2, band interpolation and Boltzmann transport (36 atoms, 17 bands, 169 irreducible k-points): 8 s on 4 vCPUs (AMD EPYC).", "Together these used 2.4 vCPU-hours."]}}